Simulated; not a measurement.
{"formula": "FeCo6Al5", "space_group": "Cmmm", "property": "surface energy and work function", "of": {"face": "(0 1 0)", "termination": "Co2Al2, with FeCo2Al at 2.02 Å beneath it as cut"}, "method": {"name": "r²SCAN on a slab", "program": "dft", "known_error": "In our r²SCAN tests on four faces of Fe and Ni, work functions were 0.25 to 1.0 eV too low, and Fe's mean surface energy matched measurement; other magnets' are untested."}, "notes": ["The slab was started in the crystal's magnetic order, and no other was tried at the face.", "The surface stress is rough: in our test on one face of a metal, it went from 0.8 to 1.9 N/m with the mesh and the thickness.", "The moments are sizes, for each element's outermost atoms, however deep those lie. Each is within a sphere whose radius is about 0.4 of its atom's shortest bond, so a change in that bond at the face changes the value by that alone.", "The cut breaks 35.4 Co–Al (2.46 to 2.47 Å), 17.7 Al–Al (2.84 to 2.86 Å) and 17.7 Co–Co (2.88 Å) bonds per nm², for the two new faces together.", "The slab is bare and stoichiometric. A learned potential (PET-OMat) chose its cut and starting positions, from which r²SCAN relaxed it. A reconstruction may have been missed, and no other thickness was tried.", "The remaining notes are on the crystal's structure and ground state.", "r²SCAN puts the magnetic metals Cr, Fe and Co too low in energy beside many of their compounds, so one that has been made can seem unstable, most of all where that element is among its competing phases.", "r²SCAN can give a metal moments that are too large, or that the real one lacks, and can choose the wrong order."], "structure": {"cell": {"a": 4.038, "b": 12.132, "c": 5.589}, "sites": [["Fe", "2a", 0, 0, 0], ["Co", "4l", 0, 0.5, 0.2484], ["Co", "8n", 0, 0.1655, 0.2493], ["Al", "2d", 0, 0, 0.5], ["Al", "4i", 0, 0.3335, 0], ["Al", "4j", 0, 0.3322, 0.5]], "relaxed_in": "r²SCAN", "starting_structure": "a calculated one from the Alexandria database", "slab": {"atoms": 48, "thickness_A": 12.1, "surface_cell": {"a": 4.04, "b": 11.18, "gamma": 90.0}}}, "values": {"surface_energy_J_per_m2": 2.12, "work_function_eV": 4.8, "tensile_surface_stress_averaged_over_directions_N_per_m": 1.8, "outer_atoms_move_out_from_slab_middle_A": {"Al": 0.01, "Co": -0.03}, "moment_within_spheres_of_topmost_atoms_μB": {"Co": 1.3, "Fe": 2.96}, "their_moment_within_spheres_in_the_crystal_μB": {"Co": 0.75, "Fe": 3.03}}, "ground_state": {"method": "r²SCAN", "program": "dft", "energy_above_hull_meV_per_atom": 31, "magnetic_order": "antiferromagnetic"}, "run_times": {"this_property": ["The learned potential PET-OMat, first guess at the structure, which DFT may not use (24 atoms): 13 s on 4 vCPUs (AMD EPYC).", "The learned potential PET-OMat, screening and relaxations of candidate slabs, 4 runs: from 43 s (at most 96 atoms, 1 face) to 2.1 min (at most 96 atoms, 7 faces) on 16 vCPUs (AMD EPYC), summing to 5.0 min.", "r²SCAN relaxation in a fixed cell, 5 runs (spin-polarised, cell with vacuum): from 7.3 min (48 atoms, 36 k-points, 4 steps) to 56 min (72 atoms, 27 k-points, 7 steps) on 16 vCPUs, summing to 2.0 h.", "r²SCAN single point, 7 runs (spin-polarised): from 2.8 min (24 atoms, 1,176 k-points) to 16 min (48 atoms, 70 k-points, cell with vacuum) on 16 vCPUs, summing to 48 min.", "r²SCAN single point, 2 runs (72 atoms, 56 k-points, spin-polarised, cell with vacuum): 11 to 16 min each on 32 vCPUs (AMD EPYC).", "Together these used 61 vCPU-hours.", "These runs were for 5 cuts of its faces together."]}}